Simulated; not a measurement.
{"step": "CHCHCO* → CCHCO* + H*", "face": "Rh(111)", "about": "Part of a network of reactions for the thermal atomic layer deposition of Rh on itself. The slab was cut from the crystal at rev-vdW-DF2's lattice (a = 3.811 Å), and is 6.6 Å thick, with its lowest 50% of atoms held. In rev-vdW-DF2's tests of this slab with Cl, CO and an adatom, a finer k-mesh than the energies' moved an energy of adsorption by up to 0.01 eV (0.6%), a wider cell (where the site was the same) by 0.04 eV (2.1%), and more held layers by 0.06 eV (3.0%), where the percentages are of those energies' mean size. The clean slab has no moment in rev-vdW-DF2, but r²SCAN+rVV10 has a magnetic state that is 3 meV an atom lower, which isn't used.", "method": "Plane-wave PAW DFT in our DFT code. rev-vdW-DF2 made the structures and vibrations, from starts that learned potentials proposed, and r²SCAN+rVV10, optB88-vdW and RPBE are single points on those structures. optB88-vdW is close kin to rev-vdW-DF2, so their agreement shows little, and RPBE has no dispersion, so it binds large fragments too weakly. A star marks what is adsorbed. Each fragment is alone in its cell on a clean face, where a film that grows is crowded and rough. Energies are electronic, with no zero-point energy unless they say so. The slab is Rh64, with its lowest 32 atoms held, in a cell of 1.01 nm² by 22.5 Å, with a dipole correction. Its k-mesh is 2×2 shifted for structures and 3×3 shifted for energies, which are extrapolated from a Gaussian smearing of 0.2 eV. Each energy had a search for lower electronic states. rev-vdW-DF2's also tested for a magnet, and the other methods have spin only where it found one. Wavenumbers are with the slab held still, so by the reduced mass the stretch of a bond to one of its atoms is too low, by up to about half where that atom is much the lighter. Reactants and products are each at their lowest found, and apart, from runs that aren't among those timed here. Atoms count as bonded within 1.22 times the sum of their covalent radii plus 0.1 Å, and hollows of different stacking aren't told apart.", "search": "The learned potential PET-MAD began 18 scans and 40 guesses with the bonds half made, and refined the lowest, which it also tried at 24 other places. Another learned potential climbed from 32 copies of the lowest tops. DFT tried 4 of the lowest paths, and a lower one may exist. Moves between sites and conformers are taken to be faster than the step. One calculator jumped between all these structures, which is the likely cause of any warning on its trajectory's energy.", "known_errors": ["Against 15 barriers of small molecules on Ru, Rh, Ir and NiAl, derived from measurements (three are those of functionals that match molecular beams, one of them RPBE), the mean absolute error was 0.41 eV (46% of the mean size) in rev-vdW-DF2, 0.50 (55%) in r²SCAN+rVV10, 0.35 (39%) in optB88-vdW and 0.16 (18%) in RPBE. On average rev-vdW-DF2 put the 7 from the gas 0.56 eV (77%) too low, the 5 splittings on the surface 0.29 eV (31%) too low and the 3 recombinations 0.28 eV (22%) too high. In rev-vdW-DF2, 29 differences between them of over 0.2 eV (0.87 on average) were 58% off, and 86% had the right sign. So rev-vdW-DF2 missed our pass mark (0.2 eV and 25%, with differences under 50% off and 85% right in sign). RPBE met it. Trends between faces are barely tested. No measured case had a halogen, a precursor or a large ligand, or was on Mo or a silicide.", "A random 162 steps were searched again on PET-MAD alone, about three times as hard and from another seed. In rev-vdW-DF2 its top was over 0.1 eV lower (about 14% of a typical barrier) in 24, and that much higher in 11. Only 10 of the lower ones were converged saddles that lead to the products, and those were at most 0.5 eV lower.", "As a test of the program alone, VASP made r²SCAN+rVV10 single points on the same structures for 1099 steps of smaller fragments without spin. Its barriers differed from our DFT code's by a mean 0.004 eV (0.6% of their mean size), and by at most 0.03."], "outcome": "The top is a saddle that was converged on DFT's forces, with a negative curvature along its mode. DFT relaxations from its two sides gave the structures before and after it. Those could stop at 0.05 eV/Å, so either may be a shelf and no true minimum.", "top_above_the_reactants_eV": {"rev-vdW-DF2": 0.5, "r²SCAN+rVV10": 0.5, "optB88-vdW": 0.58, "RPBE": 0.57, "range": "0.08 eV, 15% of their mean size (0.08 eV without RPBE)"}, "reaction_energy_eV": {"rev-vdW-DF2": -0.05, "r²SCAN+rVV10": -0.09, "optB88-vdW": 0.04, "RPBE": 0.02, "range": "0.13 eV, of values near zero (0.13 eV without RPBE)", "signs": "differ"}, "rates": {"about": "By transition-state theory, at kT/h over the highest in free energy of the top and the two sides, with no tunnelling, diffusion or count of equivalent paths. Where two fragments meet, a constant is per site, and is to be multiplied by both coverages. The adsorbate's atoms vibrate harmonically on a rigid slab, with imaginary modes and those under 50 cm⁻¹ raised to that, which understates the entropy of what is loosely bound.", "°C": [200, 300, 400], "forward": {"rev-vdW-DF2_zero_point_change_to_the_top_eV": -0.13, "rev-vdW-DF2_prefactor_over_the_top_at_300_°C_per_s": "6.2e+12", "log10_rate_constant_per_s": {"rev-vdW-DF2": [8.8, 9.6, 10.1], "r²SCAN+rVV10": [8.9, 9.6, 10.1], "optB88-vdW": [7.9, 8.8, 9.5], "RPBE": [8.1, 9.0, 9.6], "range": [1.0, 0.8, 0.6], "range_without_RPBE": [1.0, 0.8, 0.6]}}, "backward": {"rev-vdW-DF2_zero_point_change_to_the_top_eV": -0.01, "rev-vdW-DF2_prefactor_over_the_top_at_300_°C_per_s": "1.2e+13", "log10_rate_constant_per_s": {"rev-vdW-DF2": [7.3, 8.4, 9.1], "r²SCAN+rVV10": [6.9, 8.0, 8.8], "optB88-vdW": [7.3, 8.4, 9.1], "RPBE": [7.3, 8.4, 9.1], "range": [0.4, 0.4, 0.3], "range_without_RPBE": [0.4, 0.4, 0.3]}}}, "in_rev-vdW-DF2": {"apart": {"CHCHCO*": "C to 3 Rh (×2); C to 1 Rh; O to 1 Rh", "CCHCO*": "C to 3 Rh (×2); C to 1 Rh; O to 1 Rh", "H*": "H to 3 Rh"}, "along_the_path": {"before": {"eV_against_the_top_on_the_structures_mesh": -0.42, "parting_C1–H2_Å": 1.11, "bonded": "C to 3 Rh (×2); C to 1 Rh; O to 1 Rh"}, "top": {"eV_against_the_top_on_the_structures_mesh": 0.0, "parting_C1–H2_Å": 1.58, "bonded": "C to 3 Rh (×2); H to 1 Rh; C to 1 Rh; O to 1 Rh"}, "after": {"eV_against_the_top_on_the_structures_mesh": -0.58, "parting_C1–H2_Å": 3.26, "bonded": "C to 3 Rh (×2); H to 3 Rh; C to 1 Rh; O to 1 Rh"}}, "at_the_top": {"bonds_to_the_slab_Å": {"C1–Rh(s)": [1.95, 2.01, 2.09], "H2–Rh(s)": [1.64], "C3–Rh(s)": [2.2], "C5–Rh(s)": [2.05, 2.25, 2.49], "O6–Rh(s)": [2.15]}, "own_bonds_Å": {"C1–C3": 1.43, "C3–H4": 1.1, "C3–C5": 1.46, "C5–O6": 1.28}, "bader_charge_e": -0.65, "bader_charges_e": {"C1": -0.29, "H2": 0.01, "C3": -0.04, "H4": 0.09, "C5": 0.59, "O6": -1.01}, "work_function_eV": {"clean": 5.43, "with_it": 5.23}, "d_band_centre_of_the_bonded_atoms_when_clean_eV": -1.77, "largest_move_of_a_slab_atom_Å": 0.18, "wavenumbers_cm-1": "792i 171 222 297 303 405 420 449 486 580 619 807 1033 1140 1274 1325 1821 3040", "structure_Å": "C1 0.00 0.00 1.29; H2 -1.29 -0.77 1.80; C3 0.24 1.14 2.12; H4 -0.42 1.45 2.94; C5 1.29 2.04 1.66; O6 1.40 3.24 2.10; Rh(s) 1.28 -0.80 0.05; Rh(s) -0.20 1.65 0.02; Rh(s) -1.49 -0.76 0.18; Rh(s) 2.56 1.57 0.12; Rh(s) 1.23 3.97 0.09"}}, "run_times": ["a search for a fragment's poses with the learned potential PET-MAD (70 atoms): 196 s on 16 vCPUs (AMD EPYC).", "a search for a step's saddles with the learned potential PET-MAD (70 atoms): 614 s on 16 vCPUs (AMD EPYC).", "rev-vdW-DF2 search for a saddle and its ends in our DFT code, with the learned potential PET-MAD choosing the steps, 2 runs (70 atoms): 300 to 477 s each on 16 vCPUs (AMD EPYC).", "rev-vdW-DF2 relaxation of a slab in our DFT code (64 atoms): 27 s on 16 vCPUs (AMD EPYC).", "rev-vdW-DF2 single point on a slab in our DFT code, with a search for lower electronic states, 3 runs (64 to 70 atoms): 21 to 254 s each on 16 vCPUs (AMD EPYC).", "r²SCAN+rVV10 single point on a slab in our DFT code, with a search for lower electronic states, 2 runs (64 to 70 atoms): 103 to 136 s each on 16 vCPUs (AMD EPYC).", "optB88-vdW single point on a slab in our DFT code, with a search for lower electronic states, 2 runs (64 to 70 atoms): 43 to 47 s each on 16 vCPUs (AMD EPYC).", "RPBE single point on a slab in our DFT code, with a search for lower electronic states, 2 runs (64 to 70 atoms): 26 to 40 s each on 16 vCPUs (AMD EPYC).", "searches for saddles and their ends with a learned potential, and not DFT (70 atoms): 16 s on one shared H100.", "rev-vdW-DF2 force constants of an adsorbate by finite differences in our DFT code (70 atoms): 536 s on 16 vCPUs (AMD EPYC)."]}